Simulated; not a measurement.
{"formula": "ZrTi5Nb2", "space_group": "Fmm2", "property": "electric field gradients and quadrupole couplings", "method": {"name": "r²SCAN", "program": "dft", "known_error": "In our tests on 74 crystals, none a known magnet or with a U, 83 quadrupole couplings lay typically 10% from the measured ones, but small ones can be far off, and in four salts with nearly degenerate d orbitals Fe's Mössbauer splittings were mostly 1.6 to 3 times too large."}, "notes": ["The gradients are for atoms at rest. Vzz is the tensor's principal value of largest size. A coupling is the size of eQVzz/h, for the isotope's tabulated quadrupole moment Q (Stone, IAEA, INDC(NDS)-0833, 2021). A site's number counts its element's sites in the structure's order.", "The gradients are those of the magnetic state, whose order, uneven filling of the orbitals or slight distortion can give a site a gradient or an asymmetry that the structure's symmetry forbids. Where it makes a site's atoms differ, the largest is given. An NQR line leaves out the hyperfine field of that order, which would split it."], "caution": "Some of these results are doubtful; see the notes after them.", "structure": {"cell": {"a": 6.654, "b": 9.062, "c": 9.727}, "sites": [["Zr", "4a", 0, 0, 0], ["Ti", "4a", 0, 0, 0.4982], ["Ti", "8b", 0.25, 0.25, 0.0419], ["Ti", "8d", 0.2427, 0, 0.749], ["Nb", "8c", 0, 0.2431, 0.2838]], "relaxed_in": "r²SCAN", "starting_structure": "a calculated one from the Alexandria database"}, "values": {"sites": {"Zr": {"Vzz_1e21_V_per_m2": -6.4, "asymmetry": 0.74, "isotope": "91Zr", "quadrupole_coupling_size_MHz": 27.3, "highest_NQR_line_MHz": 7.52}, "Ti1": {"Vzz_1e21_V_per_m2": 1.89, "asymmetry": 0.72, "isotope": "49Ti", "quadrupole_coupling_size_MHz": 11.3, "highest_NQR_line_MHz": 2.28}, "Ti2": {"Vzz_1e21_V_per_m2": 2.83, "asymmetry": 0.9, "isotope": "49Ti", "quadrupole_coupling_size_MHz": 16.9, "highest_NQR_line_MHz": 3.31}, "Ti3": {"Vzz_1e21_V_per_m2": -0.52, "asymmetry": 0.86, "isotope": "49Ti", "quadrupole_coupling_size_MHz": 3.1, "highest_NQR_line_MHz": 0.611}, "Nb": {"Vzz_1e21_V_per_m2": 6.02, "asymmetry": 0.15, "Vzz_axis": "along b", "isotope": "93Nb", "quadrupole_coupling_size_MHz": 46.6, "highest_NQR_line_MHz": 7.75}}}, "ground_state": {"method": "r²SCAN", "program": "dft", "energy_above_hull_meV_per_atom": 88, "magnetic_order": "antiferromagnetic"}, "notes_on_the_results": {"notes": ["Among the atoms of Nb, Vzz lies along 2 different directions.", "By Löwdin's projections, Nb's d orbitals hold 4.55 electrons, and dxy + dx²−y² − (dxz + dyz)/2 − dz² is −0.02, with z along the axis of Vzz. These counts move charge from anions to cations, so they compare only between sites with like neighbours, and to about 0.03 electron. A positive imbalance makes Vzz more positive, but uneven p orbitals, which aren't counted, often outweigh it.", "At Zr, Ti1, Ti2 and Ti3, a coarser mesh of k-points may change the gradient by up to a quarter, or by 0.04 × 10²¹ V/m² where it is small.", "Where the asymmetry is near 1, Vzz's sign and axis say little.", "The remaining notes are on the crystal's structure and ground state.", "Only some starts reach its moments, and DFT often gives such a metal moments that the real one lacks, so this one's may not be real."]}, "run_times": {"this_property": ["r²SCAN single point with electric field gradients, 2 runs (16 atoms, spin-polarised): 67 s (320 k-points) and 1.8 min (640 k-points) on 16 vCPUs (AMD EPYC).", "r²SCAN single point (16 atoms, 360 k-points, spin-polarised): 92 s on 16 vCPUs (AMD EPYC).", "Together these used 71 vCPU-minutes."]}}